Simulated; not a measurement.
{"material": "perovskite BaZrO₃ with 1 Mg for Zr and 1 W for Zr in 8 formula units, in the lowest arrangement found, stress-free", "wanted": "its permittivity, soft modes and gap, as a capacitor's dielectric", "series": ["perovskite BaMO₃ with 1 Mg for M and 1 W for M in 8 formula units, in the lowest arrangement found, stress-free: M changes", "perovskite BaZrO₃ with 1 Mg for Zr in 8 formula units, made neutral, in the lowest arrangement found, stress-free: what makes it neutral changes", "perovskite AZrO₃ with 1 Mg for Zr and 1 W for Zr in 8 formula units, in the lowest arrangement found, stress-free: A changes"], "method": "Plane-wave PAW DFT in VASP 6.6.1 (a patched build, r10), at 0 K and without spin, in a neutral periodic cell, Ba₈Zr₆MgWO₂₄. It has a cutoff of 600 eV, mostly the GW potentials, a correction for Pulay stress, and 8 k-points, moved a quarter of a step off Γ. The learned potential PET-MAD relaxed all 3 distinct arrangements of the added and missing atoms. It then searched for distortions from 40 shaken starts, and PBEsol relaxed its lowest 2 minima and went on from the lowest. As the cell repeats, its added W and Mg atoms form endless rows of sites under 4 Å apart. Each functional relaxed the atoms and the lattice itself, and went on downhill wherever a vibration at Γ was unstable, alone or with a strain, whose stiffness was taken from the learned potential. So only distortions with this cell's period were tried. Force constants are by central differences: along all 117 directions in PBEsol, and along the soft and polar ones (21 in r²SCAN+rVV10 and 26 in the LDA) in the others, with PBEsol's between the rest. Optical permittivities and Born charges are by perturbation theory, which VASP doesn't have for meta-GGAs. So each permittivity that is labelled r²SCAN+rVV10 has that functional's structure and forces, but PBEsol's optical part and Born charges on that structure. For fields of 1 MV/cm, the atoms are relaxed at fixed strain under the field's forces on their zero-field Born charges, with the symmetry that the field leaves. Gaps are on a finer mesh through Γ. A hybrid's is for the r²SCAN+rVV10 structure, as PBEsol's gap there plus the hybrid's change from it on a coarse mesh. The dielectric-dependent hybrid is PBE0 with its share of exact exchange set to 1 over PBEsol's mean optical permittivity there.", "definitions": "Permittivities are relative and at fixed strain, for one domain with classical ions at 0 K, and have no part from moving walls, hopping defects or carriers. a, b and c are the conventional axes of the ideal perovskite structure, as this cell deforms them. Where it shears them, values along a, b and c are along the three perpendicular directions that lie nearest to them. A mean is a third of the trace. A numerical range is for every force constant being 0.1 eV/Å² stiffer or softer, and a permittivity is given as over a value where a direction that carries a dipole is too flat to resolve. The permittivity between two fields is the change in electric displacement over the change in field, each applied to the relaxed cell. An axis's soft mode is the lowest transverse vibration that gives at least a tenth of the ions' permittivity along it, or else the one that gives most. Where several give about a tenth, a slight change in the forces can change which that is. A negative frequency is an imaginary one. A polar distortion is one that allows a polarisation which the ions on their ideal sites wouldn't, and may be only a dopant's off-centring. Shifts are from the nearest ideal sites, less the anions' mean shift. Their polarisation has no part from the electrons, and includes that of the atoms that move around a dopant or vacancy, which isn't ferroelectricity. Space groups hold within 0.012 Å, and coordinations are Hoppe's effective ones. A cell's framework is the bonds of the cations on Zr's sites, up to 1.3 times each one's mean length. The cell counts as its phase while it keeps most of the ideal framework's bonds, gains few others, and keeps roughly its shape, so it may be tilted, distorted, or rebuilt around a dopant.", "known_errors": ["Against measurements, where the first method is judged by marks that were set beforehand. In these checks alone, a cell with any polar distortion counts as having a 1/ε of 0, since none of the measured crystals is ferroelectric.", "1/ε of zirconates, hafnates, scandates and like perovskites at room temperature, in r²SCAN+rVV10, PBEsol and the LDA: 22 values are off by a mean 10%, 13% and 11%, or with signs −2.5%, −8% and −2.3% (mark 20%). That passes.", "1/ε between undoped oxides or their axes, in r²SCAN+rVV10, PBEsol and the LDA: 20 changes are off by 23%, 24% and 26% of their mean size (mark 50%); the sign is right in 20, 20 and 20 of 20 (mark 80%). That passes. Scored again afterwards, with each polar cell's own permittivity: 20 changes are off by 24%, 26% and 26% of their mean size; the sign is right in 20, 19 and 20 of 20.", "1/ε with doping or alloying, in rutile, perovskites and MgO, where Al in rutile has only a sign, in r²SCAN+rVV10, PBEsol and the LDA: 7 changes are off by 132%, 122% and 136% of their mean size (mark 50%); the sign is right in 8, 5 and 7 of 10 (mark 80%). That misses. Scored again afterwards, with each polar cell's own permittivity: 7 changes are off by 62%, 72% and 63% of their mean size; the sign is right in 8, 6 and 7 of 10.", "The permittivity in a field has no check against measurements for such oxides.", "Undoped oxides' soft modes at room temperature, in r²SCAN+rVV10, PBEsol and the LDA: 11 values are off by a mean 17%, 27% and 15%, or with signs −14%, −27% and −9% (mark 15%). That misses.", "Undoped oxides' lattice constants at room temperature, in r²SCAN+rVV10, PBEsol and the LDA: 12 values are off by a mean 0.2%, 0.3% and 1.2%, or with signs −0.2%, −0.3% and −1.2% (mark 0.5%). That passes.", "Undoped oxides' optical permittivity, which for the first method is PBEsol's on its structure, in r²SCAN+rVV10, PBEsol and the LDA: 7 values are off by a mean 15%, 16% and 15%, or with signs 15%, 16% and 15% (mark 10%). That misses.", "Undoped oxides' gaps, mostly optical ones, in HSE06, the dielectric-dependent hybrid, r²SCAN+rVV10, PBEsol and the LDA: 18 values are off by a mean 8%, 6%, 29%, 42% and 40%, or with signs −2.6%, 3.0%, −29%, −42% and −40% (mark 10%); 11 changes are off by 38%, 20%, 38%, 48% and 43% of their mean size (mark 50%); the sign is right in 10, 11, 10, 9 and 10 of 11 (mark 80%). That passes.", "A ferroelectric cell's permittivity is that of one frozen domain. So a dopant or strain that makes it more polar can lower it here, and yet raise it at room temperature, by bringing the Curie point nearer. No such permittivity has a check against measurements.", "A finer k-mesh moved a soft mode's force constant by up to 0.1 eV/Å² in rutile, anatase and SrTiO₃, which is about 3% of a permittivity of 100, and 30% of one of 1,000. Equivalent axes can differ by as much. Four cases were repeated whole on finer meshes, which moved their gaps by under 1%.", "In the first 63 repeats in Quantum ESPRESSO, with other potentials, PBEsol's 1/ε differed by a median 3%. Soft crystals differed more: KTaO₃'s permittivity was about 330 here and 2,500 there, and BaO's 109 and 75.", "A doped cell is one arrangement, and not an average over them. So the arrangement, and the cell's shape, can decide the sign of a change, and of a trend with the share.", "The learned potential slightly favours polar forms. Of the first 135 cells that were searched again from another seed, two ended lower, by 1 and 4 meV per formula unit. "], "doubts": ["Some of these results are doubtful; see the notes after them."], "static_permittivity_along_a_b_c": {"r²SCAN+rVV10": [108, 44.0, 108], "PBEsol": [130, 50.9, 130]}, "mean_static_permittivity": {"r²SCAN+rVV10": 86.9, "PBEsol": 103}, "principal_static_permittivities": {"r²SCAN+rVV10": [44.0, 106, 111], "PBEsol": [50.8, 119, 141]}, "optical_permittivity_along_a_b_c": {"PBEsol on the r²SCAN+rVV10 structure": [4.94, 4.94, 4.94], "PBEsol": [4.96, 4.94, 4.96]}, "along c (the most polarisable axis in PBEsol)": {"static_permittivity's_numerical_range": {"r²SCAN+rVV10": [97.3, 123], "PBEsol": [114, 152]}, "permittivity_between_fields_of_±1_MV_per_cm": {"r²SCAN+rVV10": 75.8, "PBEsol": 86.4}, "polarisation_gained_in_each_field_uC_per_cm2": {"r²SCAN+rVV10": [6.62, 6.62], "PBEsol": [7.56, 7.56]}, "energy_stored_in_each_field_J_per_cm3": {"r²SCAN+rVV10": [2.84, 2.84], "PBEsol": [3.26, 3.26]}}, "soft_mode_along_a_b_c_per_cm": {"r²SCAN+rVV10": [61, 78, 61], "PBEsol": [56, 74, 56]}, "its_share_of_the_ions'_permittivity": {"r²SCAN+rVV10": [0.37, 0.12, 0.37], "PBEsol": [0.42, 0.12, 0.42]}, "the_cell's_lowest_and_highest_optical_vibration_per_cm": {"PBEsol": [41, 809]}, "gap_eV": {"r²SCAN+rVV10": 2.32, "PBEsol": 1.99, "HSE06": 3.29, "dielectric-dependent hybrid": 3.66}, "dielectric-dependent_hybrid's_share_of_exact_exchange": 0.203, "space_group": {"r²SCAN+rVV10": "C2/m", "PBEsol": "C2/m", "LDA": "C2/m"}, "a_b_c_A": {"r²SCAN+rVV10": [4.155, 4.184, 4.155], "PBEsol": [4.143, 4.164, 4.143]}, "angles_deg": {"r²SCAN+rVV10": [90.0, 90.0, 90.0], "PBEsol": [90.0, 90.1, 90.0]}, "volume_per_formula_unit_A3": {"r²SCAN+rVV10": 72.22, "PBEsol": 71.49}, "mean_polar_shift_of_Zr_along_a_b_c_A": {"r²SCAN+rVV10": [0.0, 0.0, 0.0], "PBEsol": [0.0, 0.0, 0.0]}, "mean_angle_at_the_anions_that_join_octahedra_deg": {"r²SCAN+rVV10": 179.0, "PBEsol": 173.6}, "what_explains_them_in_r²SCAN+rVV10": {"by_element": {"Ba": {"mean_bond_A": 2.939, "shortest_bond_A": 2.851, "coordination": 11.8, "largest_shift_A": 0.11, "mean_PBEsol_born_charge_along_a_b_c_e": [2.75, 2.8, 2.75]}, "Zr": {"mean_bond_A": 2.091, "shortest_bond_A": 2.056, "coordination": 5.9, "largest_shift_A": 0.0, "mean_PBEsol_born_charge_along_a_b_c_e": [6.04, 6.12, 6.04]}, "W": {"mean_bond_A": 1.934, "shortest_bond_A": 1.896, "coordination": 6.0, "largest_shift_A": 0.0, "mean_PBEsol_born_charge_along_a_b_c_e": [8.23, 6.54, 8.23]}, "Mg": {"mean_bond_A": 2.122, "shortest_bond_A": 2.08, "coordination": 5.6, "largest_shift_A": 0.0, "mean_PBEsol_born_charge_along_a_b_c_e": [2.51, 2.73, 2.51]}, "O": {"largest_shift_A": 0.2, "mean_PBEsol_born_charge_along_a_b_c_e": [-2.88, -2.85, -2.88]}}, "framework's_bonds": {"ideal": 48, "lost": 0, "new": 0}, "valence_edge": {"over_the_mean_potential_at_the_oxygen_cores_eV": 122.12, "elements'_shares": {"O": 0.98}}, "conduction_edge": {"over_the_mean_potential_at_the_oxygen_cores_eV": 124.44, "elements'_shares": {"W": 0.58, "Zr": 0.23, "O": 0.17}}}, "changes": {"from": "perovskite BaZrO₃, stress-free", "1000 over the mean static permittivity": {"r²SCAN+rVV10": -9.1, "PBEsol": -8.3, "methods_agree_on_the_sign": "yes"}, "the permittivity between fields of ±1 MV/cm along the most polarisable axis": {"r²SCAN+rVV10": 27.4, "PBEsol": 30.2, "methods_agree_on_the_sign": "yes"}, "the gap, in eV": {"r²SCAN+rVV10": -1.42, "PBEsol": -1.26, "HSE06": -1.46, "dielectric-dependent hybrid": -1.41, "methods_agree_on_the_sign": "yes"}}, "r²SCAN+rVV10_structure": {"cell_A": [[8.309, 0.0, 0.0], [0.0, 8.368, 0.0], [0.0, 0.0, 8.309]], "fractional_positions": {"Ba": "0.0041 0.9886 0.9959; 0.0041 0.9885 0.5040; 0.0041 0.5117 0.9959; 0.0040 0.5115 0.5041; 0.4960 0.9885 0.9959; 0.4959 0.9883 0.5041; 0.4959 0.5115 0.9960; 0.4959 0.5114 0.5041", "Zr": "0.2500 0.2500 0.2500; 0.2500 0.7500 0.2500; 0.7500 0.2500 0.2500; 0.7500 0.2500 0.7500; 0.7500 0.7500 0.2500; 0.7500 0.7500 0.7500", "W": "0.2500 0.2500 0.7500", "Mg": "0.2500 0.7500 0.7500", "O": "0.2500 0.2507 0.9854; 0.0026 0.2468 0.2500; 0.2530 0.0032 0.2492; 0.2500 0.2493 0.5146; 0.0146 0.2507 0.7500; 0.2493 0.0234 0.7507; 0.2500 0.7493 0.0003; 0.9995 0.7530 0.2500; 0.2470 0.4968 0.2508; 0.2500 0.7507 0.4997; 0.9997 0.7493 0.7500; 0.2507 0.4766 0.7493; 0.7500 0.2468 0.9974; 0.4974 0.2532 0.2500; 0.7468 0.0001 0.2532; 0.7500 0.2532 0.5026; 0.4854 0.2493 0.7500; 0.7508 0.0032 0.7470; 0.7500 0.7530 0.0005; 0.5005 0.7470 0.2500; 0.7532 0.4999 0.2468; 0.7500 0.7470 0.4995; 0.5003 0.7507 0.7500; 0.7492 0.4968 0.7530"}}, "notes_on_the_results": {"doubts": ["In r²SCAN+rVV10 a vibration is so flat that the space group, and the directions of any tilts or polarisation, aren't settled."]}, "run_times": ["a search with the learned potential PET-MAD (40 atoms): 215 s on 16 vCPUs (Intel Xeon).", "PBEsol relaxation in VASP, 3 runs (40 atoms): 579 to 1,003 s each on 32 vCPUs (AMD EPYC).", "PBEsol forces on displaced atoms in VASP, 5 runs (40 atoms): 1,228 to 2,300 s each on 32 vCPUs (AMD EPYC, Intel Xeon).", "r²SCAN+rVV10 relaxation in VASP, 5 runs (40 atoms): 1,341 to 3,197 s each on 32 vCPUs (AMD EPYC).", "PBEsol permittivity and Born charges by perturbation theory in VASP, 2 runs (40 atoms): 1,796 to 2,344 s each on 32 vCPUs (Intel Xeon).", "r²SCAN+rVV10 forces on displaced atoms in VASP, 5 runs (40 atoms): 1,090 to 2,396 s each on 32 vCPUs (AMD EPYC, Intel Xeon).", "r²SCAN+rVV10 relaxation under constant forces in VASP, 3 runs (40 atoms): 993 to 1,962 s each on 32 vCPUs (AMD EPYC, Intel Xeon).", "r²SCAN+rVV10 levels on a fine mesh in VASP (40 atoms): 1,230 s on 32 vCPUs (AMD EPYC).", "PBEsol relaxation under constant forces in VASP (40 atoms): 593 s on 32 vCPUs (Intel Xeon).", "PBEsol levels on a fine mesh in VASP, 2 runs (40 atoms): 724 to 773 s each on 32 vCPUs (AMD EPYC, Intel Xeon).", "LDA relaxation in VASP (40 atoms): 363 s on 32 vCPUs (Intel Xeon).", "LDA forces on displaced atoms in VASP, 4 runs (40 atoms): 331 to 1,905 s each on 32 vCPUs (AMD EPYC, Intel Xeon).", "LDA permittivity and Born charges by perturbation theory in VASP (40 atoms): 2,115 s on 32 vCPUs (Intel Xeon).", "LDA relaxation under constant forces in VASP (40 atoms): 720 s on 32 vCPUs (Intel Xeon).", "LDA levels on a fine mesh in VASP (40 atoms): 774 s on 32 vCPUs (AMD EPYC).", "HSE06 single point in VASP (40 atoms): 1,561 s on 32 vCPUs (AMD EPYC).", "dielectric-dependent hybrid single point in VASP (40 atoms): 1,275 s on 32 vCPUs (AMD EPYC)."]}